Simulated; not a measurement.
{"material": "MoB on c-BN(001)", "family": "contacts to nitride semiconductors", "design": {"semiconductor": "c-BN", "face": "(001)", "contact": "MoB"}, "name": "MoB on c-BN(001)", "semiconductor": "c-BN", "semiconductor_face": "(001)", "contact": "MoB", "contact_structure": "relaxed from COD 9008953", "contact_space_group": "I4_1/amd", "spin": "none, so any magnetic order is left out", "terminating_element": null, "segregated_element": null, "method": "Periodic cells of alternating semiconductor and contact, each with two interfaces and its own orientation of the contact, which takes the strain. The learned potential PET-MAD chose each cell's endings and arrangement. Our DFT code then relaxed all but the semiconductor's middle in r²SCAN (PAW, 480 eV). A barrier joins r²SCAN's Fermi level to the bulk's HSE06 band edges through the electrostatic potential in that middle, with spin–orbit coupling in the valence edge. It and the interface energy are means of the cell's two interfaces. The interface energy is against the bulk semiconductor and the strained contact, whose strain energy is the learned potential's, at the chemical potentials given, which are in the middle of any range that is left free, and against the pure element for any added atoms. That with no reservoir has each cell at the potentials that favour it least, of those that the two crystals allow. A relaxation has settled once its forces are under 0.12 eV/Å and the next step promises under 0.03 eV, or once they are under 0.35 eV/Å and two steps have gained under 0.03 eV.", "check_against_measurements": {"summary": "This method failed its comparison with measurements on such contacts. Against published electron barriers of 13 contacts on GaN and AlN, it was 1.16 eV off (root mean square), though studies of n-type and p-type layers differ by more than that among themselves. Within one study, the difference between two contacts was 1.00 eV off, which is worse than the 0.42 eV of predicting none. AlGaN₂, BN, most compounds and interface energies are unchecked. That comparison came before the search was made to favour stoichiometric faces, and a rerun of most of its cases was still worse than predicting none. The calculated gaps of GaN and AlN are 3.15 and 5.61 eV, against a measured 3.43 (Liu et al., MRS Proceedings) and 6.02 (Physical Review B 82, 075208, 2010). So these values are this method's, and aren't known to be a real contact's.", "properties": {}}, "notes": ["with one cell, the barrier is that of the arrangement found, and another search could give a different one", "every interface is clean and at 0 K; the search lets the outer 3 to 4 Å of each crystal mix, which for a reactive metal can take up most or all of the contact, as that may be only 11 Å thick", "the search is short and can miss the lowest arrangement, and the barriers have no image lowering or band bending", "the k-mesh is shifted to leave out the zone's centre, so states at a band's very edge aren't sampled; a negative barrier means that the Fermi level lies in the band, and its size is rough", "VASP supplied the band edges' small steps from the k-mesh to the true extrema, and the spin–orbit shift", "in choosing the cells, any more or less N than a stoichiometric face has was priced at whichever end of the semiconductor's range of chemical potentials favours it least"], "electron_barrier_eV": 3.32, "hole_barrier_eV": 2.46, "hse06_band_gap_eV": 5.78, "interface_energy_J_per_m2": 5.42, "interface_energy_with_no_reservoir_J_per_m2": 5.5, "values_are": "means over the cells", "cells_without_a_result": 0, "barrier_standard_error_eV": 0.27, "barrier_standard_error_is": "from the 0.27 eV by which such a contact's cells usually scatter", "chemical_potentials_against_the_elements_eV": {"B": -0.53, "N": -2.11, "Mo": -0.53}, "cells": [{"contact_face": "(001)", "contact_strains_percent": [3.7, 3.7], "area_angstrom2": 52.2, "formula": "B110Mo35N76", "electron_barrier_eV": 3.32, "hole_barrier_eV": 2.46, "interface_energy_J_per_m2": 5.42, "rough_electron_barriers_at_the_semiconductors_upper_and_lower_faces_from_the_field_in_its_middle_eV": [3.58, 3.07], "k_mesh": [4, 4, 1], "largest_force_eV_per_angstrom": 0.225, "relaxation_settled": true, "thickest_mixed_layer_angstrom": 0.0, "contact_atoms": 69, "contact_atoms_over_3.6_angstrom_from_the_semiconductors": 39, "structure_from_the_learned_potential": {"lattice_angstrom": [[5.11, 5.11, 0.0], [-5.11, 5.11, 0.0], [1.684, -2.077, 31.893]], "species": ["B", "B", "B", "B", "B", "Mo", "Mo", "Mo", "Mo", "Mo", "Mo", "Mo", "Mo", "Mo", "Mo", "B", "B", "B", "B", "N", "N", "N", "N", "B", "B", "B", "B", "B", "B", "B", "B", "N", "N", "N", "N", "N", "N", "N", "N", "B", "B", "B", "B", "B", "B", "B", "B", "N", "N", "N", "N", "N", "N", "N", "N", "B", "B", "B", "B", "B", "B", "B", "B", "N", "N", "N", "N", "N", "N", "N", "N", "B", "B", "B", "B", "B", "B", "B", "B", "N", "N", "N", "N", "N", "N", "N", "N", "B", "B", "B", "B", "B", "B", "B", "B", "N", "N", "N", "N", "N", "N", "N", "N", "B", "B", "B", "B", "B", "B", "B", "B", "N", "N", "N", "N", "N", "N", "N", "N", "B", "B", "B", "B", "B", "B", "B", "B", "N", "N", "N", "N", "N", "N", "N", "N", "B", "B", "B", "B", "B", "B", "B", "B", "N", "N", "N", "N", "N", "N", "N", "N", "B", "B", "B", "B", "B", "B", "B", "B", "N", "N", "N", "N", "N", "N", "N", "N", "B", "B", "B", "B", "Mo", "Mo", "Mo", "Mo", "Mo", "B", "B", "B", "B", "B", "B", "B", "B", "B", "B", "Mo", "Mo", "Mo", "Mo", "Mo", "Mo", "Mo", "Mo", "Mo", "Mo", "B", "B", "B", "B", "B", "B", "B", "B", "B", "B", "Mo", "Mo", "Mo", "Mo", "Mo", "Mo", "Mo", "Mo", "Mo", "Mo", "B", "B", "B", "B", "B"], "cartesian_positions_angstrom": [[3.931, 6.171, -11.96], [-3.199, 5.17, -11.963], [-0.172, 4.099, -11.926], [0.846, 7.155, -11.931], [2.971, 3.112, -11.863], [-2.31, 3.12, -11.318], [-0.055, 9.253, -11.286], [-1.153, 6.145, -11.279], [1.876, 5.145, -11.239], [0.956, 2.055, -11.179], [-1.068, 1.244, -9.656], [-0.652, 3.824, -9.544], [-1.93, 8.197, -9.445], [-3.26, 5.274, -9.367], [0.981, 7.309, -9.2], [1.404, 4.38, -9.173], [-1.057, 6.288, -9.019], [-0.082, 9.425, -8.998], [1.19, 2.564, -8.64], [3.841, 4.912, -8.121], [-1.426, 2.548, -8.076], [-1.269, 5.198, -8.066], [1.276, 5.304, -8.036], [-0.089, 2.55, -7.279], [2.416, 2.574, -7.259], [-0.028, 10.155, -7.224], [2.541, 5.123, -7.205], [2.461, 7.67, -7.204], [-2.514, 5.134, -7.185], [0.039, 5.144, -7.154], [0.311, 7.639, -7.135], [-0.002, 1.245, -6.375], [-2.574, 6.43, -6.359], [2.515, 3.816, -6.335], [0.032, 8.912, -6.331], [-0.014, 3.826, -6.315], [-2.584, 3.858, -6.314], [2.563, 6.387, -6.281], [0.009, 6.412, -6.276], [-3.851, 6.394, -5.434], [-1.286, 8.926, -5.425], [-1.276, 1.278, -5.412], [-1.286, 3.832, -5.412], [1.259, 3.819, -5.406], [-1.278, 6.421, -5.406], [-3.823, 3.846, -5.388], [1.297, 6.374, -5.368], [3.831, 5.1, -4.526], [-1.286, 5.12, -4.525], [-1.268, 2.557, -4.515], [1.262, 2.549, -4.518], [-3.84, 5.12, -4.515], [-1.286, 7.676, -4.512], [1.271, 5.096, -4.501], [1.286, 7.669, -4.502], [5.102, 5.111, -3.611], [-0.006, 2.553, -3.607], [-2.548, 2.553, -3.607], [-2.556, 5.118, -3.61], [2.547, 2.558, -3.607], [2.554, 5.101, -3.608], [-0.007, 5.111, -3.606], [0.001, 7.668, -3.603], [0.0, 1.278, -2.71], [0.0, 3.832, -2.71], [-2.555, 3.832, -2.71], [-2.555, 6.387, -2.71], [2.555, 3.832, -2.71], [2.555, 6.387, -2.71], [0.0, 6.387, -2.71], [0.0, 8.942, -2.71], [-3.832, 3.832, -1.807], [1.278, 1.278, -1.807], [3.832, 6.387, -1.807], [-1.278, 3.832, -1.807], [-1.278, 6.387, -1.807], [3.832, 3.832, -1.807], [1.278, 3.832, -1.807], [1.278, 6.387, -1.807], [-3.832, 5.11, -0.903], [1.278, 2.555, -0.903], [-1.278, 2.555, -0.903], [-1.278, 5.11, -0.903], [-1.278, 7.665, -0.903], [3.832, 5.11, -0.903], [1.278, 5.11, -0.903], [1.278, 7.665, -0.903], [-2.555, 2.555, 0.0], [-2.555, 5.11, 0.0], [5.11, 5.11, 0.0], [0.0, 2.555, 0.0], [0.0, 5.11, 0.0], [0.0, 7.665, 0.0], [2.555, 2.555, 0.0], [2.555, 5.11, 0.0], [-2.555, 3.832, 0.903], [-2.555, 6.387, 0.903], [0.0, 1.278, 0.903], [0.0, 3.832, 0.903], [0.0, 6.387, 0.903], [0.0, 8.942, 0.903], [2.555, 3.832, 0.903], [2.555, 6.387, 0.903], [3.832, 6.387, 1.807], [-1.278, 3.832, 1.807], [-3.832, 3.832, 1.807], [1.278, 1.278, 1.807], [1.278, 3.832, 1.807], [1.278, 6.387, 1.807], [-1.278, 6.387, 1.807], [3.832, 3.832, 1.807], [-1.278, 2.555, 2.71], [-1.278, 5.11, 2.71], [-3.832, 5.11, 2.71], [1.278, 2.555, 2.71], [1.278, 5.11, 2.71], [1.278, 7.665, 2.71], [-1.278, 7.665, 2.71], [3.832, 5.11, 2.71], [5.111, 5.109, 3.61], [0.001, 2.56, 3.606], [2.557, 7.672, 3.608], [-2.554, 5.117, 3.612], [2.555, 2.56, 3.61], [2.556, 5.111, 3.608], [0.001, 5.122, 3.605], [0.001, 7.672, 3.609], [0.008, 1.28, 4.499], [0.0, 3.843, 4.495], [-0.0, 8.94, 4.509], [0.006, 6.399, 4.507], [-2.552, 6.394, 4.514], [2.554, 6.391, 4.509], [-2.557, 3.836, 4.511], [2.559, 3.836, 4.512], [-3.833, 6.4, 5.406], [1.269, 3.846, 5.401], [-1.263, 1.276, 5.398], [-1.27, 3.841, 5.399], [-1.264, 6.407, 5.412], [1.27, 8.94, 5.413], [-1.27, 8.93, 5.416], [1.276, 6.412, 5.418], [1.263, 2.572, 6.3], [-1.264, 5.126, 6.299], [3.843, 5.106, 6.297], [-1.274, 2.554, 6.293], [1.262, 5.129, 6.3], [-3.846, 5.111, 6.3], [1.266, 7.682, 6.33], [-1.278, 7.661, 6.334], [-0.006, 2.564, 7.168], [2.554, 5.113, 7.169], [-2.555, 5.117, 7.176], [-0.0, 5.191, 7.215], [-0.001, 10.148, 7.215], [2.552, 2.559, 7.221], [-2.563, 2.561, 7.214], [-0.002, 7.667, 7.32], [2.533, 6.381, 8.055], [-2.678, 6.375, 8.066], [2.574, 3.849, 8.059], [-2.435, 3.855, 8.063], [0.048, 3.815, 8.146], [-0.051, 1.308, 8.14], [-0.054, 6.374, 8.172], [0.052, 8.96, 8.171], [-3.872, 6.136, 8.923], [-1.242, 4.091, 8.925], [3.689, 6.289, 8.928], [1.422, 3.936, 8.931], [-1.49, 6.395, 9.781], [-3.621, 3.827, 9.778], [1.211, 5.979, 9.829], [3.893, 4.246, 9.83], [0.002, 2.56, 10.06], [1.89, 3.687, 10.66], [3.217, 6.54, 10.664], [-4.043, 5.729, 10.673], [-1.065, 4.497, 10.675], [0.0, 7.668, 10.832], [-2.554, 5.114, 11.589], [1.554, 7.223, 11.675], [-1.547, 8.11, 11.68], [-0.502, 0.972, 11.69], [0.508, 4.144, 11.691], [1.565, 2.065, 12.32], [-1.559, 3.054, 12.323], [2.56, 5.112, 12.336], [0.494, 9.252, 12.383], [-0.49, 6.084, 12.386], [1.534, 7.152, 14.121], [0.513, 4.086, 14.125], [-0.501, 1.029, 14.124], [-1.527, 8.179, 14.122], [-2.552, 5.116, 14.097], [0.514, 9.2, 14.799], [-0.507, 6.131, 14.796], [-1.536, 3.071, 14.771], [2.559, 5.109, 14.783], [1.542, 2.042, 14.779], [0.006, 7.666, 15.827], [-1.023, 4.601, 15.815], [3.068, 6.644, 15.807], [2.049, 3.574, 15.817], [-4.081, 5.624, 15.823], [-3.057, 3.586, 16.489], [1.028, 5.62, 16.492], [-0.003, 2.561, 16.483], [4.085, 4.601, 16.492], [-2.037, 6.64, 16.495], [-4.081, 5.624, 18.263], [0.007, 7.658, 18.265], [-1.006, 4.638, 18.25], [3.054, 6.645, 18.208], [2.045, 3.554, 18.24], [4.069, 4.587, 18.903], [-2.038, 6.642, 18.968], [-3.04, 3.607, 18.924], [1.042, 5.619, 18.933], [-0.016, 2.56, 18.901]]}, "structure_relaxed_in_r2scan": {"lattice_angstrom": [[5.11, 5.11, 0.0], [-5.11, 5.11, 0.0], [1.715, -2.089, 31.908]], "species": ["B", "B", "B", "B", "B", "Mo", "Mo", "Mo", "Mo", "Mo", "Mo", "Mo", "Mo", "Mo", "Mo", "B", "B", "B", "B", "N", "N", "N", "N", "B", "B", "B", "B", "B", "B", "B", "B", "N", "N", "N", "N", "N", "N", "N", "N", "B", "B", "B", "B", "B", "B", "B", "B", "N", "N", "N", "N", "N", "N", "N", "N", "B", "B", "B", "B", "B", "B", "B", "B", "N", "N", "N", "N", "N", "N", "N", "N", "B", "B", "B", "B", "B", "B", "B", "B", "N", "N", "N", "N", "N", "N", "N", "N", "B", "B", "B", "B", "B", "B", "B", "B", "N", "N", "N", "N", "N", "N", "N", "N", "B", "B", "B", "B", "B", "B", "B", "B", "N", "N", "N", "N", "N", "N", "N", "N", "B", "B", "B", "B", "B", "B", "B", "B", "N", "N", "N", "N", "N", "N", "N", "N", "B", "B", "B", "B", "B", "B", "B", "B", "N", "N", "N", "N", "N", "N", "N", "N", "B", "B", "B", "B", "B", "B", "B", "B", "N", "N", "N", "N", "N", "N", "N", "N", "B", "B", "B", "B", "Mo", "Mo", "Mo", "Mo", "Mo", "B", "B", "B", "B", "B", "B", "B", "B", "B", "B", "Mo", "Mo", "Mo", "Mo", "Mo", "Mo", "Mo", "Mo", "Mo", "Mo", "B", "B", "B", "B", "B", "B", "B", "B", "B", "B", "Mo", "Mo", "Mo", "Mo", "Mo", "Mo", "Mo", "Mo", "Mo", "Mo", "B", "B", "B", "B", "B"], "cartesian_positions_angstrom": [[3.891, 6.198, -11.938], [-3.24, 5.174, -11.945], [-0.219, 4.091, -11.913], [0.81, 7.157, -11.922], [2.946, 3.119, -11.858], [-2.373, 3.1, -11.286], [-0.12, 9.27, -11.31], [-1.157, 6.164, -11.269], [1.83, 5.132, -11.247], [0.944, 2.048, -11.155], [-1.128, 1.237, -9.636], [-0.662, 3.832, -9.558], [-1.937, 8.214, -9.401], [-3.269, 5.24, -9.376], [0.962, 7.259, -9.267], [1.379, 4.344, -9.15], [-1.088, 6.289, -8.989], [-0.063, 9.395, -9.027], [1.189, 2.593, -8.631], [3.841, 4.922, -8.1], [-1.332, 2.563, -8.054], [-1.306, 5.192, -8.064], [1.277, 5.286, -8.032], [-0.027, 2.542, -7.26], [2.42, 2.563, -7.257], [-0.008, 10.166, -7.222], [2.538, 5.122, -7.206], [2.548, 7.674, -7.224], [-2.525, 5.138, -7.159], [0.042, 5.141, -7.164], [0.228, 7.64, -7.186], [0.012, 1.247, -6.353], [-2.575, 6.42, -6.339], [2.521, 3.816, -6.328], [0.031, 8.909, -6.335], [-0.0, 3.836, -6.314], [-2.579, 3.85, -6.318], [2.572, 6.392, -6.3], [0.0, 6.412, -6.288], [-3.846, 6.388, -5.428], [-1.286, 8.928, -5.43], [-1.269, 1.275, -5.427], [-1.274, 3.829, -5.419], [1.264, 3.825, -5.409], [-1.28, 6.417, -5.408], [-3.821, 3.834, -5.401], [1.298, 6.385, -5.39], [3.836, 5.106, -4.523], [-1.282, 5.114, -4.523], [-1.27, 2.552, -4.513], [1.272, 2.549, -4.514], [-3.834, 5.114, -4.516], [-1.283, 7.675, -4.513], [1.275, 5.106, -4.507], [1.284, 7.666, -4.504], [5.111, 5.108, -3.613], [0.002, 2.555, -3.61], [-2.552, 2.554, -3.608], [-2.556, 5.112, -3.613], [2.55, 2.555, -3.608], [2.555, 5.106, -3.612], [-0.003, 5.112, -3.61], [0.001, 7.667, -3.607], [0.0, 1.278, -2.71], [0.0, 3.832, -2.71], [-2.555, 3.832, -2.71], [-2.555, 6.387, -2.71], [2.555, 3.832, -2.71], [2.555, 6.387, -2.71], [0.0, 6.387, -2.71], [0.0, 8.942, -2.71], [-3.832, 3.832, -1.807], [1.278, 1.278, -1.807], [3.832, 6.387, -1.807], [-1.278, 3.832, -1.807], [-1.278, 6.387, -1.807], [3.832, 3.832, -1.807], [1.278, 3.832, -1.807], [1.278, 6.387, -1.807], [-3.832, 5.11, -0.903], [1.278, 2.555, -0.903], [-1.278, 2.555, -0.903], [-1.278, 5.11, -0.903], [-1.278, 7.665, -0.903], [3.832, 5.11, -0.903], [1.278, 5.11, -0.903], [1.278, 7.665, -0.903], [-2.555, 2.555, 0.0], [-2.555, 5.11, 0.0], [5.11, 5.11, 0.0], [0.0, 2.555, 0.0], [0.0, 5.11, 0.0], [0.0, 7.665, 0.0], [2.555, 2.555, 0.0], [2.555, 5.11, 0.0], [-2.555, 3.832, 0.903], [-2.555, 6.387, 0.903], [0.0, 1.278, 0.903], [0.0, 3.832, 0.903], [0.0, 6.387, 0.903], [0.0, 8.942, 0.903], [2.555, 3.832, 0.903], [2.555, 6.387, 0.903], [3.832, 6.387, 1.807], [-1.278, 3.832, 1.807], [-3.832, 3.832, 1.807], [1.278, 1.278, 1.807], [1.278, 3.832, 1.807], [1.278, 6.387, 1.807], [-1.278, 6.387, 1.807], [3.832, 3.832, 1.807], [-1.278, 2.555, 2.71], [-1.278, 5.11, 2.71], [-3.832, 5.11, 2.71], [1.278, 2.555, 2.71], [1.278, 5.11, 2.71], [1.278, 7.665, 2.71], [-1.278, 7.665, 2.71], [3.832, 5.11, 2.71], [5.11, 5.11, 3.612], [0.0, 2.553, 3.608], [2.555, 7.659, 3.615], [-2.555, 5.112, 3.616], [2.555, 2.554, 3.615], [2.555, 5.114, 3.616], [-0.0, 5.115, 3.612], [-0.0, 7.662, 3.612], [0.007, 1.276, 4.51], [-0.003, 3.835, 4.504], [-0.001, 8.937, 4.507], [0.0, 6.392, 4.516], [-2.554, 6.389, 4.52], [2.556, 6.388, 4.524], [-2.557, 3.83, 4.512], [2.554, 3.833, 4.514], [-3.833, 6.385, 5.416], [1.267, 3.838, 5.407], [-1.264, 1.27, 5.411], [-1.276, 3.835, 5.407], [-1.269, 6.398, 5.426], [1.268, 8.933, 5.42], [-1.272, 8.928, 5.421], [1.271, 6.402, 5.429], [1.268, 2.561, 6.307], [-1.267, 5.114, 6.316], [3.846, 5.098, 6.312], [-1.268, 2.553, 6.303], [1.263, 5.117, 6.311], [-3.838, 5.101, 6.318], [1.272, 7.676, 6.338], [-1.271, 7.66, 6.338], [-0.001, 2.555, 7.176], [2.554, 5.111, 7.186], [-2.552, 5.11, 7.201], [-0.003, 5.188, 7.236], [0.004, 10.144, 7.234], [2.566, 2.556, 7.221], [-2.564, 2.553, 7.22], [0.0, 7.666, 7.341], [2.54, 6.381, 8.061], [-2.676, 6.379, 8.086], [2.57, 3.84, 8.059], [-2.434, 3.838, 8.083], [0.052, 3.812, 8.156], [-0.052, 1.3, 8.157], [-0.063, 6.375, 8.183], [0.062, 8.958, 8.181], [-3.875, 6.178, 8.919], [-1.236, 4.035, 8.918], [3.682, 6.33, 8.924], [1.429, 3.89, 8.923], [-1.498, 6.43, 9.812], [-3.614, 3.796, 9.807], [1.207, 5.996, 9.833], [3.899, 4.223, 9.834], [-0.001, 2.555, 10.112], [1.9, 3.687, 10.653], [3.209, 6.53, 10.656], [-4.019, 5.728, 10.652], [-1.094, 4.492, 10.647], [0.002, 7.666, 10.814], [-2.556, 5.11, 11.59], [1.597, 7.236, 11.608], [-1.592, 8.092, 11.615], [-0.493, 0.962, 11.696], [0.494, 4.148, 11.688], [1.567, 2.029, 12.363], [-1.563, 3.076, 12.358], [2.556, 5.105, 12.361], [0.51, 9.243, 12.418], [-0.508, 6.079, 12.413], [1.537, 7.142, 14.106], [0.505, 4.09, 14.137], [-0.503, 1.021, 14.142], [-1.532, 8.181, 14.108], [-2.547, 5.109, 14.122], [0.51, 9.2, 14.82], [-0.504, 6.131, 14.819], [-1.534, 3.072, 14.798], [2.556, 5.103, 14.804], [1.539, 2.038, 14.807], [0.001, 7.665, 15.821], [-1.018, 4.6, 15.837], [3.064, 6.643, 15.813], [2.05, 3.574, 15.819], [-4.088, 5.621, 15.844], [-3.067, 3.569, 16.507], [1.042, 5.62, 16.509], [-0.003, 2.566, 16.503], [4.062, 4.59, 16.508], [-2.027, 6.648, 16.518], [-4.074, 5.615, 18.281], [0.007, 7.659, 18.266], [-1.013, 4.619, 18.28], [3.062, 6.641, 18.237], [2.039, 3.563, 18.256], [4.068, 4.584, 18.947], [-2.041, 6.615, 18.994], [-3.049, 3.613, 18.963], [1.028, 5.621, 18.954], [-0.006, 2.544, 18.947]]}}], "notes_on_the_results": {"notes": ["the search could add or remove atoms at the chemical potentials given, as if from a reservoir, and the interface energy includes what that gained; had the two crystals been their only source, with pure elements left over, the same cells would give 5.50 J/m², or less if those elements reacted in turn"]}, "run_times": ["structure search with the learned potential PET-MAD (221 atoms): 1,618 s on 16 vCPUs (AMD EPYC).", "r²SCAN relaxation in our DFT code (221 atoms): 347 s on 16 vCPUs (Intel Xeon).", "r²SCAN single point in our DFT code (221 atoms): 529 s on 16 vCPUs (AMD EPYC)."]}